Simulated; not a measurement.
{"fragment": "RhCl", "formula": "RhCl", "covered_by": "Cl*, 12 in the cell, or 7.6 a nm²", "face": "MnP-type RhSi(011)", "about": "Part of a network of reactions for the thermal atomic layer deposition of RhSi on itself. The slab was cut from the crystal at rev-vdW-DF2's lattice (a = 5.570, b = 3.107, c = 6.393 Å), and is 7.0 Å thick, with its lowest 50% of atoms held and Si outermost. In rev-vdW-DF2 it had the lowest surface energy of 38 endings of 9 low-index faces that aren't polar, each in its smallest cell, at chemical potentials midway between those of the film's equilibria with its two neighbouring solids. In rev-vdW-DF2's tests of this slab with Cl, CO and an adatom, a finer k-mesh than the energies' moved an energy of adsorption by up to 0.02 eV (1.2%), and more held layers by 0.05 eV (3.8%), where the percentages are of those energies' mean size. The film is taken to be this form of the crystal, though it may grow in another, or be amorphous.", "method": "Plane-wave PAW DFT in our DFT code. rev-vdW-DF2 made the structures and vibrations, from starts that learned potentials proposed, and r²SCAN+rVV10, optB88-vdW and RPBE are single points on those structures. optB88-vdW is close kin to rev-vdW-DF2, so their agreement shows little. RPBE has no dispersion, so it binds large fragments too weakly, to the slab and to each other. A star marks what is adsorbed. Energies are electronic, with no zero-point energy unless they say so. PET-MAD ran with D3 dispersion. The slab is Rh48Si48, with its lowest 48 atoms held, in a cell of 1.58 nm² by 22.5 Å, with a dipole correction. Its k-mesh is 2×2 shifted for structures and 2×2 shifted for energies, which are extrapolated from a Gaussian smearing of 0.2 eV. Each energy had a search for lower electronic states. rev-vdW-DF2's also tested for a magnet, and the other methods have spin only where it found one. In a bond or a structure the slab's atoms are marked (s) and the layer's (l), and z is from the slab's highest atom under the layer alone. Atoms count as bonded within 1.22 times the sum of their covalent radii plus 0.1 Å, and hollows of different stacking aren't told apart. Wavenumbers are with the slab held still, so by the reduced mass the stretch of a bond to one of its atoms is too low, by up to about half where that atom is much the lighter. The layer is held still too, so the stretch of a heavy atom's bond to one of its light atoms can be several times too low. The layer's copies are spectators, and whatever the equation names is added to them. Every structure has that same count, which stay whole on the slab but are arranged anew, and its energy is taken against the layer alone, as its own search arranged it, which needn't be the lowest way. What is added can squeeze the spectators into the rest of a small cell, which can cost more than on a wide face at this coverage. Only a metal atom that is added, bare or in a complex, may bond to spectators, and not if one of its ligands is their like. Any other bond to one counts as another species, and so as another step. Whether such a layer would form, or last at a process's temperature, isn't tested here.", "the_layer_alone_in_rev-vdW-DF2": {"copies_by_their_bonds": {"Cl to 1 Si": 8, "Cl to 2 Rh": 4}}, "known_errors": ["Against 9 binding energies of H, O and small molecules on Ru, Rh and Ir, derived from measurements, the mean absolute error was 0.33 eV (29% of the mean size) in rev-vdW-DF2, 0.49 (43%) in r²SCAN+rVV10, 0.33 (29%) in optB88-vdW and 0.29 (25%) in RPBE. In rev-vdW-DF2, all of them were too strong. RPBE's error is mostly that of NH₃ and two alkanes, which it binds too weakly or not at all. In rev-vdW-DF2, 7 differences between them of over 0.2 eV (0.61 on average) were 25% off, and 100% had the right sign. So rev-vdW-DF2 missed our pass mark (0.2 eV and 25%, with differences under 50% off and 85% right in sign). Trends between faces are barely tested. No measured case had a halogen, a precursor or a large ligand, or was on Mo or a compound.", "In all 26 whole reactions that were checked against tabulated enthalpies (of metal halides, carbonyls and RuO₄), all four methods put the way from the gaseous precursor to the film too far uphill, by a mean 1.6 to 1.9 eV a molecule (47% to 57% of the mean size). Their spread doesn't show this error, and how it's shared among the steps is unknown.", "That check is of clean faces. Among spectators only two values were checked, water's binding among O on Ru and CO's barrier to burning among O on Rh (with 0.44 of a layer, against the measured 0.5), and the mean absolute error was 0.18 eV (20% of the mean size) in rev-vdW-DF2, 0.33 (37%) in r²SCAN+rVV10, 0.18 (21%) in optB88-vdW and 0.27 (30%) in RPBE. These are too few for a pass.", "A lower arrangement may exist. A fragment that is no step's reactant has seldom had such a start.", "Of 161 random states and tops on covered faces, a search twice as long from another seed found one lower by over 0.1 eV for 29 (18%), by 1.12 eV at most, and only a higher one for 25. It found one for 1 of the 2 that had none.", "In 14 random cases with no spin in the narrower cells, VASP's r²SCAN+rVV10 gave the saddles' heights over their two ends within 0.008 eV of this program's on average (1.0% of their mean size), and 0.04 eV at worst."], "search": "The learned potential PET-MAD relaxed 64 starts, and then 32 changes to the lowest. Some were set aside, as it bonded to a spectator (52 starts). Another learned potential relaxed the lowest again. DFT relaxed 3 of the proposed structures.", "reaction": "Rh(solid) + HCl(g) → RhCl* + 0.5 H2(g)", "its_energy_eV": {"covered": {"rev-vdW-DF2": 0.22, "r²SCAN+rVV10": 0.2, "optB88-vdW": 0.14, "RPBE": 1.02, "range": "0.88 eV, 223% of their mean size (0.08 eV without RPBE)", "signs": "agree"}, "clean": {"rev-vdW-DF2": -0.7, "r²SCAN+rVV10": -0.77, "optB88-vdW": -0.81, "RPBE": -0.44}}, "rise_from_the_clean_face_eV": {"rev-vdW-DF2": 0.92, "r²SCAN+rVV10": 0.96, "optB88-vdW": 0.95, "RPBE": 1.46, "range": "0.54 eV, 50% of their mean size (0.04 eV without RPBE)", "signs": "agree"}, "in_rev-vdW-DF2": {"bonded": "Rh to 4 Rh and 2 Si; Cl to 1 Rh", "bonded_on_the_clean_face": "Rh to 4 Rh and 2 Si", "bonds_to_the_slab_Å": {"Rh1–Si(s)": [2.24, 2.29], "Rh1–Rh(s)": [2.62, 2.76, 2.85, 3.04], "Cl2–Rh(s)": [2.67]}, "own_bonds_Å": {"Rh1–Cl2": 2.27}, "bader_charge_e": -0.86, "bader_charges_e": {"Rh1": -0.48, "Cl2": -0.38}, "work_function_eV": {"the_layer_alone": 6.03, "with_it": 6.05}, "wavenumbers_cm-1": "106 117 133 180 184 345", "to_the_nearest_spectators_Å": ["Cl2–Cl(l) 3.37", "Cl2–Cl(l) 3.38", "Rh1–Cl(l) 3.61"], "structure_Å": "Rh1 0.00 0.00 0.52; Cl2 0.14 1.89 1.75; Si(s) -0.29 0.18 -1.75; Rh(s) -2.58 -0.13 -1.08; Rh(s) 1.77 1.34 -1.13; Rh(s) -0.86 2.45 -0.66; Rh(s) -0.54 -2.15 -0.88; Si(s) 1.80 -1.32 0.33; Cl(l) -3.21 1.88 2.13; Cl(l) -1.01 5.06 2.07; Cl(l) 2.71 -1.71 2.17"}, "doubts": ["Some of these results are doubtful; see the notes after them."], "notes_on_the_results": {"doubts": ["RhCl*, with the layer, moves an atom of the slab by about 0.8 Å, so it doesn't simply lie on the face as that was cut.", "In rev-vdW-DF2 1 of 5 starts of RhCl* on the clean face didn't stay as they were. The lowest of those became Rh* + Cl*, 0.04 eV below the given state, which may be short-lived."]}, "run_times": ["a search for a fragment's layers with the learned potential PET-MAD (116 atoms): 2,883 s on 16 vCPUs (AMD EPYC).", "anneals by molecular dynamics, and relaxations with a learned potential, and not DFT (108 atoms): 26 s on one shared H100.", "relaxations with a learned potential, and not DFT, 2 runs (108 to 110 atoms): 1 s each on one shared H100.", "rev-vdW-DF2 relaxation of a slab in our DFT code, 8 runs (108 to 110 atoms): 94 to 335 s each on 16 vCPUs (AMD EPYC, Intel Xeon).", "rev-vdW-DF2 single point on a slab in our DFT code, with a search for lower electronic states, 3 runs (108 to 110 atoms): 33 to 296 s each on 16 vCPUs (AMD EPYC).", "a search for a fragment's poses with the learned potential PET-MAD (98 atoms): 185 s on 16 vCPUs (AMD EPYC).", "a search for a fragment's poses among spectators with the learned potential PET-MAD (110 atoms): 599 s on 16 vCPUs (Intel Xeon).", "r²SCAN+rVV10 single point on a slab in our DFT code, with a search for lower electronic states, 2 runs (108 to 110 atoms): 141 to 404 s each on 16 vCPUs (AMD EPYC, Intel Xeon).", "optB88-vdW single point on a slab in our DFT code, with a search for lower electronic states, 2 runs (108 to 110 atoms): 30 to 39 s each on 16 vCPUs (AMD EPYC).", "RPBE single point on a slab in our DFT code, with a search for lower electronic states, 2 runs (108 to 110 atoms): 23 to 29 s each on 16 vCPUs (AMD EPYC).", "rev-vdW-DF2 force constants of an adsorbate by finite differences in our DFT code (110 atoms): 744 s on 16 vCPUs (Intel Xeon)."]}